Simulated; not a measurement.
{"formula": "LaCuS2", "space_group": "P2_1/c", "property": "self-trapping of a carrier as a small polaron", "of": {"carrier": "electron"}, "method": {"name": "r²SCAN supercell at one k-point, searched from several distortions in PBEsol, with the carrier's self-interaction avoided by taking its energy from an orbital of the distorted, neutral cell and its forces from a run with a twentieth of it", "program": "VASP 6.6.1, with our DFT code for the permittivities", "known_error": "In 34 cases in oxides and halides, of which only three were free holes, it agreed with measurement on whether a carrier traps itself."}, "notes": ["The remaining notes are on the crystal's structure and ground state.", "A real form can lie above another if it is made at high pressure or temperature. DFT can also misrank two forms, as r²SCAN puts rutile above anatase, and hcp Co above bcc.", "r²SCAN puts Cu's and Ag's filled d levels too high, so such a compound's gap is typically 0.6 to 1.1 eV too narrow, and can close."], "caution": "The crystal's structure or ground state is in some doubt; see the notes after the results.", "structure": {"cell": {"a": 6.618, "b": 7.311, "c": 6.929, "beta": 98.05}, "sites": [["La", "4e", 0.1898, 0.0534, 0.301], ["Cu", "4e", 0.4258, 0.6608, 0.4496], ["S", "4e", 0.092, 0.7261, 0.4984], ["S", "4e", 0.4156, 0.1173, 0.725]], "relaxed_in": "r²SCAN", "starting_structure": "a measured one from the Crystallography Open Database"}, "values": {"trapping_energy_eV": 0.0}, "ground_state": {"method": "r²SCAN", "program": "our DFT code", "energy_above_hull_meV_per_atom": 12, "magnetic_order": "none"}, "notes_on_the_results": {"notes": ["The supercell has 48 atoms, and its images lie 9.9 Å apart. In that cell, at one mean-value k-point, away from Γ, VASP relaxed three starting distortions with PBEsol, in which none bound the electron, and then the likeliest of them with r²SCAN. In r²SCAN, at that k-point, the undistorted cell's lowest empty orbital is 56% on La, 27% on Cu and 17% on S, counting only what lies within spheres about the atoms, which would miss much of it if it is s-like.", "No self-trapped electron was found. From the likeliest starting structure it spread too far to count as localised in both functionals, even when the forces that it exerts on the atoms were artificially increased. So the trapping energy is given as 0. A large polaron, wider than the cell, isn't ruled out.", "A starting distortion around a single atom was calculated for La and Cu, and for no other element. Much of the conduction-band bottom lies on La, whose 4f levels r²SCAN puts too low, so the result is less certain than usual.", "The remaining notes are on the crystal's structure and ground state.", "The crystal lies 12 meV per atom above another structure of this formula, one from our own calculations in space group Pnma."]}, "run_times": {"this_property": ["Our DFT code, r²SCAN single point (16 atoms, 36 k-points): 17 s on 4 vCPUs (AMD EPYC).", "Our DFT code, r²SCAN DFPT Γ-point phonons, permittivity and Born charges with their ground state (16 atoms, 48 k-points, 5×5×5 k-mesh for the density and further k-points of its own for the field's response): 2.1 min on 16 vCPUs (AMD EPYC)."]}}